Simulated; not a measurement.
{"formula": "Ni3ZnSi2", "space_group": "P1", "property": "electric field gradients and quadrupole couplings", "method": {"name": "r²SCAN", "program": "our DFT code", "known_error": "In our tests on 74 crystals, 83 quadrupole couplings of various elements lay typically 10% from the measured ones, and within 25% four times in five, though small ones can be far off."}, "notes": ["The gradients are for atoms at rest. Vzz is the tensor's principal value of largest size. A coupling is the size of eQVzz/h, for the isotope's tabulated quadrupole moment Q (Stone, IAEA, INDC(NDS)-0833, 2021). A site's number counts its element's sites in the structure's order."], "structure": {"cell": {"a": 4.479, "b": 4.488, "c": 13.474, "alpha": 88.58, "beta": 89.46, "gamma": 89.33}, "sites": [["Ni", "1a", 0, 0, 0], ["Ni", "1a", 0.005, 0.9863, 0.3258], ["Ni", "1a", 0.0072, 0.981, 0.6524], ["Ni", "1a", 0.2763, 0.4932, 0.0709], ["Ni", "1a", 0.2845, 0.4828, 0.4012], ["Ni", "1a", 0.2888, 0.4594, 0.7303], ["Ni", "1a", 0.4933, 0.7594, 0.9078], ["Ni", "1a", 0.5061, 0.7643, 0.2348], ["Ni", "1a", 0.5125, 0.7542, 0.5673], ["Ni", "1a", 0.7847, 0.2895, 0.8363], ["Ni", "1a", 0.8044, 0.295, 0.1687], ["Ni", "1a", 0.8096, 0.2862, 0.4993], ["Zn", "1a", 0.5, 0.9771, 0.3987], ["Zn", "1a", 0.4959, 0.9883, 0.0659], ["Zn", "1a", 0.5009, 0.9537, 0.7351], ["Zn", "1a", 0.9945, 0.7954, 0.8317], ["Si", "1a", 0.2999, 0.2782, 0.8964], ["Si", "1a", 0.3127, 0.2829, 0.2317], ["Si", "1a", 0.3213, 0.2741, 0.5646], ["Si", "1a", 0.801, 0.4777, 0.3366], ["Si", "1a", 0.8028, 0.4853, 0.0016], ["Si", "1a", 0.806, 0.4693, 0.6728], ["Si", "1a", 0.9952, 0.801, 0.1661], ["Si", "1a", 1.0003, 0.7888, 0.4977]], "relaxed_in": "r²SCAN", "starting_structure": "a calculated one from the Materials Project"}, "values": {"sites": {"Ni1": {"Vzz_1e21_V_per_m2": 2.56, "asymmetry": 0.76, "isotope": "61Ni", "quadrupole_coupling_size_MHz": 10.0, "highest_NQR_line_MHz": 5.47}, "Ni2": {"Vzz_1e21_V_per_m2": -2.63, "asymmetry": 0.62, "isotope": "61Ni", "quadrupole_coupling_size_MHz": 10.3, "highest_NQR_line_MHz": 5.48}, "Ni3": {"Vzz_1e21_V_per_m2": -2.58, "asymmetry": 0.68, "isotope": "61Ni", "quadrupole_coupling_size_MHz": 10.1, "highest_NQR_line_MHz": 5.44}, "Ni4": {"Vzz_1e21_V_per_m2": -2.99, "asymmetry": 0.35, "isotope": "61Ni", "quadrupole_coupling_size_MHz": 11.7, "highest_NQR_line_MHz": 5.98}, "Ni5": {"Vzz_1e21_V_per_m2": -2.81, "asymmetry": 0.36, "isotope": "61Ni", "quadrupole_coupling_size_MHz": 11.0, "highest_NQR_line_MHz": 5.61}, "Ni6": {"Vzz_1e21_V_per_m2": -2.93, "asymmetry": 0.57, "isotope": "61Ni", "quadrupole_coupling_size_MHz": 11.5, "highest_NQR_line_MHz": 6.04}, "Ni7": {"Vzz_1e21_V_per_m2": -2.52, "asymmetry": 0.34, "isotope": "61Ni", "quadrupole_coupling_size_MHz": 9.88, "highest_NQR_line_MHz": 5.03}, "Ni8": {"Vzz_1e21_V_per_m2": -3.04, "asymmetry": 0.34, "isotope": "61Ni", "quadrupole_coupling_size_MHz": 11.9, "highest_NQR_line_MHz": 6.06}, "Ni9": {"Vzz_1e21_V_per_m2": -2.59, "asymmetry": 0.29, "isotope": "61Ni", "quadrupole_coupling_size_MHz": 10.1, "highest_NQR_line_MHz": 5.14}, "Ni10": {"Vzz_1e21_V_per_m2": -3.36, "asymmetry": 0.53, "isotope": "61Ni", "quadrupole_coupling_size_MHz": 13.2, "highest_NQR_line_MHz": 6.88}, "Ni11": {"Vzz_1e21_V_per_m2": -0.71, "asymmetry": 0.18, "isotope": "61Ni", "quadrupole_coupling_size_MHz": 2.79, "highest_NQR_line_MHz": 1.4}, "Ni12": {"Vzz_1e21_V_per_m2": -0.72, "asymmetry": 0.61, "isotope": "61Ni", "quadrupole_coupling_size_MHz": 2.81, "highest_NQR_line_MHz": 1.49}, "Zn1": {"Vzz_1e21_V_per_m2": -2.84, "asymmetry": 0.05, "Vzz_axis": "towards a neighbouring Ni", "isotope": "67Zn", "quadrupole_coupling_size_MHz": 8.37, "highest_NQR_line_MHz": 2.51}, "Zn2": {"Vzz_1e21_V_per_m2": -3.0, "asymmetry": 0.47, "Vzz_axis": "towards a neighbouring Ni", "isotope": "67Zn", "quadrupole_coupling_size_MHz": 8.86, "highest_NQR_line_MHz": 2.56}, "Zn3": {"Vzz_1e21_V_per_m2": -3.27, "asymmetry": 0.21, "Vzz_axis": "towards a neighbouring Ni", "isotope": "67Zn", "quadrupole_coupling_size_MHz": 9.63, "highest_NQR_line_MHz": 2.86}, "Zn4": {"Vzz_1e21_V_per_m2": -3.59, "asymmetry": 0.18, "Vzz_axis": "towards a neighbouring Ni", "isotope": "67Zn", "quadrupole_coupling_size_MHz": 10.6, "highest_NQR_line_MHz": 3.15}, "Si1": {"Vzz_1e21_V_per_m2": -3.38, "asymmetry": 0.41}, "Si2": {"Vzz_1e21_V_per_m2": -2.98, "asymmetry": 0.03}, "Si3": {"Vzz_1e21_V_per_m2": -3.28, "asymmetry": 0.3}, "Si4": {"Vzz_1e21_V_per_m2": -2.84, "asymmetry": 0.17}, "Si5": {"Vzz_1e21_V_per_m2": -3.97, "asymmetry": 0.25}, "Si6": {"Vzz_1e21_V_per_m2": -2.71, "asymmetry": 0.45}, "Si7": {"Vzz_1e21_V_per_m2": -2.76, "asymmetry": 0.36}, "Si8": {"Vzz_1e21_V_per_m2": -2.84, "asymmetry": 0.11}}}, "ground_state": {"method": "r²SCAN", "program": "our DFT code", "energy_above_hull_meV_per_atom": 16, "magnetic_order": "none"}, "notes_on_the_results": {"notes": ["The gradient at Ni1, Ni2, Ni3, Ni4, Ni5, Ni6, Ni7, Ni8, Ni9, Ni10, Ni11 and Ni12 is less sure than the known error says. In our repeats of gradients over 0.3 × 10²¹ V/m² that passed our other checks, our DFT code's and VASP's sizes differed by over a quarter at 17 of 48 sites of Ni and 12 of 44 of Ir, against 4% of all others.", "At Ni1, Ni2, Ni3, Ni4, Ni5, Ni6, Ni7, Ni8, Ni9, Ni10, Ni11, Ni12, Si1, Si2, Si3, Si4, Si5, Si6, Si7 and Si8, a coarser mesh of k-points may change the gradient by up to a quarter, or by 0.04 × 10²¹ V/m² where it is small."]}, "run_times": {"this_property": ["Our DFT code, r²SCAN single point with electric field gradients, 2 runs (24 atoms): 4.8 min (726 k-points) and 5.5 min (324 k-points) on 16 vCPUs (Intel Xeon)."]}}